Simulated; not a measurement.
{"formula": "LiSrB9O15", "space_group": "R3c", "property": "surface energy and band edges", "of": {"face": "(1 0 -1 1)", "terminations": ["BO, with BO at 0.19 Å and O at 0.68 Å beneath it as cut", "B, with LiO at 0.15 Å beneath it as cut"]}, "method": {"name": "r²SCAN on a slab", "program": "dft"}, "notes": ["The cut breaks 5.7 B–O (1.35 to 1.48 Å), 2.8 Li–O (1.98 to 2.47 Å) and 2.8 Sr–O (2.71 to 2.86 Å) bonds per nm², besides 2.8 Sr–O (3.39 Å) contacts, for the two new faces together.", "The slab's two sides differ, so its energy and stress are their means, and any pair of numbers is in the order of the terminations.", "The slab is bare and stoichiometric. A learned potential (PET-OMat) chose its cut.", "The remaining notes are on the crystal's structure and ground state.", "The gap in r²SCAN is typically 20 to 30% too narrow, by our tests."], "caution": "Some of these results are doubtful; see the notes after them.", "values": {"mean_surface_energy_J_per_m2": null, "ionisation_energy_eV": null, "electron_affinity_eV": null}, "structure": {"cell": {"a": 10.623, "c": 17.6}, "sites": [["Li", "6a", 0, 0, 0.0001], ["Sr", "6a", 0, 0, 0.231], ["B", "18b", 0.062, 0.2685, 0.3957], ["B", "18b", 0.1072, 0.3357, 0.7892], ["B", "18b", 0.1251, 0.3954, 0.1828], ["O", "18b", 0.0005, 0.1722, 0.4565], ["O", "18b", 0.0113, 0.2587, 0.1767], ["O", "18b", 0.0845, 0.4054, 0.4033], ["O", "18b", 0.0993, 0.2255, 0.3314], ["O", "18b", 0.2114, 0.4435, 0.2448]], "relaxed_in": "r²SCAN", "starting_structure": "a measured one from the Crystallography Open Database", "slab": {"atoms": 156, "thickness_A": 24.5, "surface_cell": {"a": 8.49, "b": 8.49, "gamma": 102.5}}}, "ground_state": {"method": "r²SCAN", "program": "dft", "energy_above_hull_meV_per_atom": 1, "magnetic_order": "none"}, "notes_on_the_results": {"notes": ["As cut, the slab has an electric field inside, from a polar cut or from charge that passes between its sides, and it wasn't relaxed. Another termination of this face needn't have one. Such a field tilts a slab's levels, and makes its energy depend on its thickness. So its figures are unreliable, and none is given as a value."], "on_the_method": {"known_error": "None applies, since it gives no value."}}, "run_times": {"this_property": ["The learned potential PET-OMat, first guess at the structure, which DFT may not use (52 atoms): 16 s on 4 vCPUs (Intel Xeon).", "The learned potential PET-OMat, screening and relaxations of candidate slabs, 7 runs: from 11 s (at most 128 atoms) to 11 min (at most 200 atoms, 4 faces) on 16 vCPUs, summing to 43 min.", "r²SCAN single point, 19 runs: from 15 s (52 atoms, 28 k-points) to 20 min (260 atoms, 28 k-points, cell with vacuum) on 16 vCPUs, summing to 82 min.", "r²SCAN single point, 2 runs (52 atoms): 21 s (3×3×3 k-mesh) and 54 s (24 k-points) on 4 vCPUs (AMD EPYC).", "r²SCAN relaxation in a fixed cell, 4 runs (cell with vacuum): from 57 s (104 atoms, 4 k-points, 7 steps) to 2.5 min (156 atoms, 4 k-points, 10 steps) on 16 vCPUs, summing to 7.3 min.", "r²SCAN single point with band energies (156 atoms, 12 k-points, bands at 17 k-points, cell with vacuum): 4.0 min on 16 vCPUs (AMD EPYC).", "r²SCAN single point with band energies (52 atoms, 3×3×3 k-mesh, bands at 1 k-point): 20 s on 4 vCPUs (AMD EPYC).", "HSE06 single point (52 atoms, 3×3×3 k-mesh): 43 s on 16 vCPUs (AMD EPYC).", "Together these used 37 vCPU-hours.", "These runs were for 5 cuts of its faces together."]}}